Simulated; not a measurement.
{"formula": "LaIr4B4", "space_group": "P4_2/n", "property": "core-level binding energy in X-ray photoemission", "of": {"line": "B 1s"}, "method": {"name": "HSE06 without the valence electrons' spin–orbit coupling, with a core electron lifted to the Fermi level on one atom in a supercell of 36 atoms, and the valence electrons relaxed (ΔSCF)", "program": "dft", "known_error": "In our tests without moments, this calculation in HSE06 missed 25 measured lines of B to Ti by 0.45 eV on average, mostly on the low side."}, "notes": ["The energies are the calculation's own, with no measured line to set their scale. In the supercell, the DFT code's search for a lower state of the electrons was off. Satellites, vibrations and surfaces are left out.", "The remaining notes are on the crystal's structure and ground state.", "A real form can lie above another if it is made at high pressure or temperature. DFT can also misrank two forms, as r²SCAN puts rutile above anatase, and hcp Co above bcc."], "caution": "The crystal's structure or ground state is in some doubt; see the notes after the results.", "structure": {"origin_choice": 2, "cell": {"a": 7.717, "c": 3.96}, "sites": [["La", "2a", 0.25, 0.25, 0.25], ["Ir", "8g", 0.0909, 0.6408, 0.1438], ["B", "8g", 0.0296, 0.9082, 0.1445]], "relaxed_in": "r²SCAN", "starting_structure": "a measured one from the Crystallography Open Database"}, "values": {"binding_energy_from_the_fermi_level_eV": 188.65, "counted_from": "the Fermi level"}, "ground_state": {"method": "r²SCAN", "program": "dft", "energy_above_hull_meV_per_atom": 10, "magnetic_order": "none"}, "notes_on_the_results": {"notes": ["The same calculation in plain r²SCAN gives 188.91 eV. Part of that difference is the core's own, and alike in all of the element's crystals.", "The remaining notes are on the crystal's structure and ground state.", "The crystal lies 10 meV per atom above another structure of this formula, one from our own calculations in space group P-1."]}, "run_times": {"this_property": ["HSE06 single point (18 atoms, 90 k-points): 38 s on 16 vCPUs (AMD EPYC).", "HSE06 ΔSCF core-level binding energy from a ground state and a spin-polarised core-hole run (36 atoms, 45 k-points): 47 min on 32 vCPUs (AMD EPYC).", "r²SCAN single point (18 atoms, 90 k-points): 16 s on 4 vCPUs (AMD EPYC).", "r²SCAN ΔSCF core-level binding energy from a ground state and a spin-polarised core-hole run (36 atoms, 45 k-points): 2.0 min on 16 vCPUs (AMD EPYC).", "Together these used 26 vCPU-hours."]}}